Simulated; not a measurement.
{"material": "Nb₃Au on Ga₂AsP(001)", "family": "metallic compounds on III–V and II–VI semiconductors", "design": {"semiconductor": "Ga2AsP", "face": "(001)", "contact": "Nb3Au"}, "name": "Nb₃Au on Ga₂AsP(001)", "semiconductor": "Ga2AsP", "semiconductor_face": "(001)", "contact": "Nb3Au", "contact_structure": "relaxed from COD 1510254", "contact_space_group": "Pm-3n", "spin": "none, so any magnetic order is left out", "terminating_element": null, "segregated_element": null, "method": "Periodic cells of alternating semiconductor and contact, each with two interfaces and its own orientation of the contact, which takes the strain. The learned potential PET-MAD chose each cell's endings and arrangement. Our DFT code then relaxed all but the semiconductor's middle in r²SCAN (PAW, 480 eV). A barrier joins r²SCAN's Fermi level to the bulk's HSE06 band edges through the electrostatic potential in that middle, with spin–orbit coupling in the valence edge. It and the interface energy are means of the cell's two interfaces. The interface energy is against the bulk semiconductor and the strained contact, whose strain energy is the learned potential's, at the chemical potentials given, which are in the middle of any range that is left free, and against the pure element for any added atoms. That with no reservoir has each cell at the potentials that favour it least, of those that the two crystals allow with the difference between the two mixed elements held as given. A relaxation has settled once its forces are under 0.12 eV/Å and the next step promises under 0.03 eV, or once they are under 0.35 eV/Å and two steps have gained under 0.03 eV.", "check_against_measurements": {"summary": "This method failed its comparison with measurements on such contacts. Against 47 published barriers of cleanly laid contacts on III–V crystals, nearly all pure metals and two on an antimony-covered face, it was 0.30 eV off (root mean square), and 0.19 eV too low on average. The difference between two contacts on one crystal was 0.22 eV off, which is worse than the 0.17 eV of predicting none, though the difference between two semiconductors under one metal did beat that. These compounds, the ordered alloys and interface energies are unchecked. So these values are this method's, and aren't known to be a real contact's.", "properties": {}}, "notes": ["arsenic's chemical potential is against its layers as r²SCAN relaxed them, which lie much further apart than in grey arsenic", "every interface is clean and at 0 K; the search lets the outer 3 to 4 Å of each crystal mix, which for a reactive metal can take up most or all of the contact, as that may be only 11 Å thick", "the search is short and can miss the lowest arrangement, and the barriers have no image lowering or band bending", "the k-mesh is shifted to leave out the zone's centre, so states at a band's very edge aren't sampled; a negative barrier means that the Fermi level lies in the band, and its size is rough", "VASP supplied the band edges' small steps from the k-mesh to the true extrema, and the spin–orbit shift", "the two mixed elements' chemical potentials differ as the energies of formation of GaAs and GaP do, or as nearly as the contact allows", "Ga₂AsP is an ordered crystal, which stands for the alloy with equal parts"], "caution": "Some of these results are doubtful; see the notes after them.", "electron_barrier_eV": 0.98, "hole_barrier_eV": 0.83, "hse06_band_gap_eV": 1.81, "interface_energy_J_per_m2": 0.55, "interface_energy_with_no_reservoir_J_per_m2": 0.82, "values_are": "means over the cells", "cells_without_a_result": 0, "barrier_standard_error_eV": 0.13, "barrier_standard_error_is": "from the difference between a cell's two interfaces", "chemical_potentials_against_the_elements_eV": {"Ga": -0.44, "As": -0.44, "P": -0.59, "Nb": -0.09, "Au": -0.26}, "cells": [{"contact_face": "(210)", "contact_strains_percent": [6.6, -4.7], "area_angstrom2": 61.8, "formula": "As16Au10Ga34Nb36P20", "electron_barrier_eV": 0.94, "hole_barrier_eV": 0.87, "interface_energy_J_per_m2": 0.64, "rough_electron_barriers_at_the_semiconductors_upper_and_lower_faces_from_the_field_in_its_middle_eV": [0.73, 1.15], "depth_of_the_deepest_atom_whose_bonding_differs_from_the_bulks_angstrom": 4.3, "k_mesh": [6, 2, 1], "largest_force_eV_per_angstrom": 0.06, "relaxation_settled": true, "thickest_mixed_layer_angstrom": 1.6, "contact_atoms": 46, "contact_atoms_over_3.6_angstrom_from_the_semiconductors": 23, "structure_from_the_learned_potential": {"lattice_angstrom": [[3.93, 3.931, 0.0], [-7.861, 7.861, 0.0], [1.139, -2.161, 37.306]], "species": ["Nb", "Nb", "Nb", "Au", "Nb", "Nb", "Nb", "Au", "Nb", "P", "Nb", "Nb", "Nb", "P", "Nb", "P", "P", "Ga", "Ga", "Ga", "Ga", "As", "As", "As", "As", "Ga", "Ga", "Ga", "Ga", "P", "P", "P", "P", "Ga", "Ga", "Ga", "Ga", "As", "As", "As", "As", "Ga", "Ga", "Ga", "Ga", "P", "P", "P", "P", "Ga", "Ga", "Ga", "Ga", "As", "As", "As", "As", "Ga", "Ga", "Ga", "Ga", "P", "P", "P", "P", "Ga", "Ga", "Ga", "Ga", "As", "As", "As", "As", "Ga", "Ga", "Ga", "Ga", "P", "Nb", "P", "Nb", "P", "P", "Ga", "Nb", "Ga", "Nb", "Nb", "Au", "Nb", "Nb", "Au", "Nb", "Nb", "Nb", "Nb", "Au", "Nb", "Nb", "Au", "Nb", "Nb", "Nb", "Au", "Nb", "Nb", "Nb", "Au", "Nb", "Nb", "Nb", "Au", "Nb", "Nb", "Nb", "Au"], "cartesian_positions_angstrom": [[1.322, 4.004, -16.599], [-5.721, 7.256, -16.099], [-2.786, 6.259, -15.982], [0.084, 1.209, -15.967], [-0.84, 8.208, -15.923], [-1.829, 3.334, -15.918], [-4.948, 10.228, -15.57], [-0.113, 5.555, -14.84], [-3.384, 8.538, -14.157], [-4.678, 6.183, -14.115], [-2.795, 4.391, -13.742], [0.445, 2.998, -13.729], [2.421, 4.958, -13.577], [-1.41, 7.11, -13.508], [-6.328, 8.116, -13.498], [-4.917, 10.347, -13.106], [-1.568, 2.998, -12.119], [-3.854, 3.834, -11.297], [-4.676, 7.947, -11.273], [0.428, 3.967, -11.146], [-7.545, 7.944, -11.096], [-3.99, 5.916, -9.937], [-3.988, 9.812, -9.766], [-0.018, 5.897, -9.742], [0.106, 2.014, -9.607], [-1.966, 9.763, -8.374], [-2.047, 5.902, -8.378], [-1.948, 2.008, -8.297], [-5.838, 9.823, -8.183], [-1.974, 7.838, -6.977], [-5.883, 7.8, -6.954], [1.973, 3.966, -6.929], [-1.983, 3.966, -6.966], [-3.93, 3.931, -5.61], [-3.93, 7.862, -5.61], [0.0, 0.0, -5.61], [0.0, 3.931, -5.61], [-3.93, 5.896, -4.171], [-3.93, 9.827, -4.171], [0.0, 1.965, -4.171], [0.0, 5.896, -4.171], [-1.965, 9.827, -2.731], [-5.896, 9.827, -2.731], [1.965, 5.896, -2.731], [-1.965, 5.896, -2.731], [-1.965, 7.862, -1.39], [-5.896, 7.862, -1.39], [1.965, 3.931, -1.39], [-1.965, 3.931, -1.39], [-3.93, 3.931, -0.048], [-3.93, 7.862, -0.048], [0.0, 0.0, -0.048], [0.0, 3.931, -0.048], [-3.93, 5.896, 1.39], [-3.93, 9.827, 1.39], [0.0, 1.965, 1.39], [0.0, 5.896, 1.39], [-1.965, 9.827, 2.83], [-5.896, 9.827, 2.83], [1.965, 5.896, 2.83], [-1.965, 5.896, 2.83], [-1.965, 7.862, 4.172], [-5.896, 7.862, 4.172], [1.965, 3.931, 4.172], [-1.965, 3.931, 4.172], [-3.93, 3.931, 5.513], [-3.93, 7.862, 5.513], [0.0, 0.0, 5.513], [0.0, 3.931, 5.513], [-3.916, 5.901, 6.9], [-4.042, 9.811, 6.983], [-0.07, 1.946, 6.966], [0.073, 5.917, 7.024], [-5.878, 6.026, 8.196], [-2.035, 5.754, 8.308], [1.808, 2.566, 8.364], [2.112, 5.102, 8.552], [-1.692, 8.138, 9.793], [-0.064, 6.189, 9.889], [-5.665, 7.637, 9.989], [-3.926, 9.38, 10.05], [-0.104, 0.16, 10.124], [-1.522, 4.068, 10.143], [1.028, 3.524, 10.813], [-1.463, 1.922, 11.48], [-2.705, 6.793, 11.6], [-5.481, 5.906, 11.852], [-6.451, 8.921, 12.02], [-3.54, 3.86, 12.061], [-4.501, 10.884, 12.293], [-0.84, 5.108, 12.418], [-3.913, 8.36, 13.133], [0.8, 3.557, 13.622], [-6.159, 6.728, 14.202], [-3.288, 5.727, 14.227], [-2.309, 2.773, 14.199], [-0.365, 0.913, 14.305], [-1.31, 7.692, 14.246], [-5.57, 9.895, 14.963], [-0.723, 5.123, 15.399], [-3.837, 8.249, 15.975], [-3.038, 3.51, 16.531], [1.83, 4.554, 16.644], [-5.034, 5.513, 16.572], [-0.162, 2.59, 16.682], [-7.081, 7.506, 16.575], [-2.296, 6.703, 17.188], [-5.438, 9.801, 17.816], [-0.68, 5.037, 18.335], [0.128, 0.322, 19.019], [-2.849, 9.204, 18.878], [-1.874, 2.33, 19.014], [-4.829, 7.217, 18.924], [-3.844, 4.308, 18.929], [0.904, 3.561, 19.576], [-2.175, 6.621, 20.092]]}, "structure_relaxed_in_r2scan": {"lattice_angstrom": [[3.93, 3.931, 0.0], [-7.861, 7.861, 0.0], [1.046, -1.962, 37.099]], "species": ["Nb", "Nb", "Nb", "Au", "Nb", "Nb", "Nb", "Au", "Nb", "P", "Nb", "Nb", "Nb", "P", "Nb", "P", "P", "Ga", "Ga", "Ga", "Ga", "As", "As", "As", "As", "Ga", "Ga", "Ga", "Ga", "P", "P", "P", "P", "Ga", "Ga", "Ga", "Ga", "As", "As", "As", "As", "Ga", "Ga", "Ga", "Ga", "P", "P", "P", "P", "Ga", "Ga", "Ga", "Ga", "As", "As", "As", "As", "Ga", "Ga", "Ga", "Ga", "P", "P", "P", "P", "Ga", "Ga", "Ga", "Ga", "As", "As", "As", "As", "Ga", "Ga", "Ga", "Ga", "P", "Nb", "P", "Nb", "P", "P", "Ga", "Nb", "Ga", "Nb", "Nb", "Au", "Nb", "Nb", "Au", "Nb", "Nb", "Nb", "Nb", "Au", "Nb", "Nb", "Au", "Nb", "Nb", "Nb", "Au", "Nb", "Nb", "Nb", "Au", "Nb", "Nb", "Nb", "Au", "Nb", "Nb", "Nb", "Au"], "cartesian_positions_angstrom": [[1.316, 3.795, -16.404], [-5.649, 7.05, -16.022], [-2.751, 5.99, -15.797], [0.09, 0.99, -15.872], [-0.716, 8.014, -15.671], [-1.835, 3.089, -15.45], [-4.972, 10.018, -15.479], [-0.14, 5.301, -14.612], [-3.277, 8.292, -14.13], [-4.735, 6.091, -13.956], [-2.729, 5.1, -13.18], [0.665, 2.64, -13.557], [2.533, 4.522, -13.441], [-1.231, 7.111, -13.249], [-6.358, 7.867, -13.436], [-4.706, 9.947, -13.034], [-1.707, 2.922, -12.825], [-3.816, 3.726, -11.195], [-4.864, 7.958, -11.108], [0.474, 3.988, -11.26], [-7.692, 7.982, -11.051], [-3.935, 5.904, -9.932], [-3.989, 9.836, -9.717], [0.008, 5.809, -9.712], [0.049, 2.094, -9.648], [-1.961, 9.758, -8.361], [-2.035, 5.893, -8.349], [-1.94, 1.998, -8.268], [-5.879, 9.86, -8.201], [-1.961, 7.837, -6.968], [-5.889, 7.822, -6.966], [1.972, 3.972, -6.908], [-1.983, 3.959, -6.95], [-3.93, 3.931, -5.61], [-3.93, 7.862, -5.61], [0.0, 0.0, -5.61], [0.0, 3.931, -5.61], [-3.93, 5.896, -4.171], [-3.93, 9.827, -4.171], [0.0, 1.965, -4.171], [0.0, 5.896, -4.171], [-1.965, 9.827, -2.731], [-5.896, 9.827, -2.731], [1.965, 5.896, -2.731], [-1.965, 5.896, -2.731], [-1.965, 7.862, -1.39], [-5.896, 7.862, -1.39], [1.965, 3.931, -1.39], [-1.965, 3.931, -1.39], [-3.93, 3.931, -0.048], [-3.93, 7.862, -0.048], [0.0, 0.0, -0.048], [0.0, 3.931, -0.048], [-3.93, 5.896, 1.39], [-3.93, 9.827, 1.39], [0.0, 1.965, 1.39], [0.0, 5.896, 1.39], [-1.965, 9.827, 2.83], [-5.896, 9.827, 2.83], [1.965, 5.896, 2.83], [-1.965, 5.896, 2.83], [-1.965, 7.862, 4.172], [-5.896, 7.862, 4.172], [1.965, 3.931, 4.172], [-1.965, 3.931, 4.172], [-3.93, 3.931, 5.513], [-3.93, 7.862, 5.513], [0.0, 0.0, 5.513], [0.0, 3.931, 5.513], [-3.912, 5.888, 6.876], [-4.052, 9.825, 6.961], [-0.126, 1.952, 6.975], [0.052, 5.912, 7.032], [-5.851, 6.149, 8.177], [-2.052, 5.789, 8.309], [1.736, 2.571, 8.409], [2.01, 5.116, 8.58], [-1.893, 8.065, 9.634], [-0.121, 6.346, 9.97], [-5.149, 7.401, 10.12], [-3.934, 9.522, 9.857], [-0.131, 0.324, 10.018], [-1.694, 4.125, 10.178], [0.872, 3.627, 10.812], [-1.467, 1.936, 11.464], [-2.866, 6.753, 11.502], [-5.598, 5.71, 11.812], [-6.4, 8.917, 11.801], [-3.38, 4.0, 12.107], [-4.487, 10.906, 12.105], [-0.783, 5.263, 12.404], [-3.988, 8.298, 13.148], [0.894, 3.623, 13.555], [-6.245, 6.608, 14.185], [-3.231, 5.792, 14.274], [-2.292, 2.689, 14.236], [-0.18, 0.96, 14.186], [-1.3, 7.772, 14.272], [-5.428, 10.004, 14.88], [-0.675, 5.153, 15.359], [-3.817, 8.278, 16.013], [-2.978, 3.528, 16.519], [1.866, 4.514, 16.571], [-4.981, 5.583, 16.563], [-0.16, 2.602, 16.635], [-7.161, 7.457, 16.582], [-2.261, 6.719, 17.148], [-5.552, 9.743, 17.797], [-0.669, 4.982, 18.319], [0.025, 0.274, 18.966], [-2.888, 9.205, 18.788], [-1.91, 2.27, 19.012], [-4.832, 7.206, 18.914], [-3.846, 4.303, 18.875], [0.857, 3.528, 19.61], [-2.142, 6.645, 20.031]]}}, {"contact_face": "(100)", "contact_strains_percent": [6.6, 6.6], "area_angstrom2": 61.8, "formula": "As20Au10Ga35Nb32P21", "electron_barrier_eV": 1.02, "hole_barrier_eV": 0.79, "interface_energy_J_per_m2": 0.46, "rough_electron_barriers_at_the_semiconductors_upper_and_lower_faces_from_the_field_in_its_middle_eV": [0.88, 1.16], "k_mesh": [4, 4, 1], "largest_force_eV_per_angstrom": 0.117, "relaxation_settled": true, "thickest_mixed_layer_angstrom": 0.9, "contact_atoms": 42, "contact_atoms_over_3.6_angstrom_from_the_semiconductors": 23, "structure_from_the_learned_potential": {"lattice_angstrom": [[7.861, 0.0, 0.0], [0.0, 7.861, 0.0], [0.036, -0.11, 38.692]], "species": ["Nb", "Nb", "Au", "Nb", "Au", "Nb", "Nb", "Nb", "P", "Nb", "P", "P", "Nb", "P", "Nb", "Ga", "Ga", "Ga", "As", "As", "As", "As", "Ga", "Ga", "Ga", "Ga", "P", "P", "P", "P", "Ga", "Ga", "Ga", "Ga", "As", "As", "As", "As", "Ga", "Ga", "Ga", "Ga", "P", "P", "P", "P", "Ga", "Ga", "Ga", "Ga", "As", "As", "As", "As", "Ga", "Ga", "Ga", "Ga", "P", "P", "P", "P", "Ga", "Ga", "Ga", "Ga", "As", "As", "As", "As", "Ga", "Ga", "Ga", "Ga", "P", "P", "P", "P", "Ga", "Ga", "Ga", "Ga", "As", "As", "Nb", "As", "As", "P", "Nb", "Nb", "Au", "Nb", "Nb", "Au", "Nb", "Nb", "Au", "Nb", "Nb", "Nb", "Au", "Nb", "Nb", "Nb", "Au", "Au", "Nb", "Nb", "Nb", "Nb", "Nb", "Nb", "Au", "Au", "Nb", "Nb", "Nb", "Nb"], "cartesian_positions_angstrom": [[0.729, 5.262, -15.62], [4.61, 1.329, -15.348], [6.781, 3.236, -14.598], [1.715, 2.185, -14.522], [2.697, 7.096, -14.486], [7.661, 0.207, -14.514], [5.77, 6.065, -14.314], [3.748, 4.18, -14.238], [5.679, 0.583, -13.072], [0.539, 5.352, -13.002], [6.054, 4.184, -12.452], [1.368, 7.832, -12.467], [3.411, 1.451, -12.444], [2.131, 3.568, -12.352], [7.86, 2.095, -12.297], [3.979, 6.543, -12.223], [4.206, 3.748, -10.844], [7.808, 4.105, -10.485], [0.01, 6.354, -9.828], [3.919, 5.894, -9.8], [3.943, 1.574, -9.778], [7.838, 1.813, -9.693], [5.934, 5.918, -8.346], [1.908, 5.927, -8.33], [2.013, 1.966, -8.306], [5.858, 1.916, -8.276], [5.891, -0.026, -6.928], [5.884, 3.928, -6.988], [1.978, 7.868, -6.943], [1.97, 3.947, -6.982], [0.0, 0.0, -5.61], [7.861, 3.931, -5.61], [3.93, 7.862, -5.61], [3.93, 3.931, -5.61], [0.0, 1.965, -4.171], [0.0, 5.896, -4.171], [3.93, 1.965, -4.171], [3.93, 5.896, -4.171], [5.896, 1.965, -2.731], [5.896, 5.896, -2.731], [1.965, 1.965, -2.731], [1.965, 5.896, -2.731], [5.896, 0.0, -1.39], [5.896, 3.931, -1.39], [1.965, 7.862, -1.39], [1.965, 3.931, -1.39], [0.0, 0.0, -0.048], [7.861, 3.931, -0.048], [3.93, 7.862, -0.048], [3.93, 3.931, -0.048], [0.0, 1.965, 1.39], [0.0, 5.896, 1.39], [3.93, 1.965, 1.39], [3.93, 5.896, 1.39], [5.896, 1.965, 2.83], [5.896, 5.896, 2.83], [1.965, 1.965, 2.83], [1.965, 5.896, 2.83], [5.896, 0.0, 4.172], [5.896, 3.931, 4.172], [1.965, 7.862, 4.172], [1.965, 3.931, 4.172], [0.0, 0.0, 5.513], [7.861, 3.931, 5.513], [3.93, 7.862, 5.513], [3.93, 3.931, 5.513], [-0.0, 1.959, 6.959], [0.001, 5.903, 6.982], [3.936, 1.968, 6.957], [3.942, 5.89, 6.938], [2.007, 5.852, 8.383], [1.969, 1.962, 8.386], [5.899, 1.942, 8.399], [5.87, 5.936, 8.407], [5.952, 3.942, 9.707], [1.998, 3.907, 9.755], [5.616, 0.019, 9.759], [1.975, 7.83, 9.756], [7.741, 7.786, 10.638], [4.003, 3.922, 11.009], [0.035, 3.986, 11.103], [2.598, 0.182, 12.065], [7.839, 1.834, 12.332], [4.176, 5.967, 12.346], [5.772, 0.151, 12.461], [7.606, 5.962, 12.68], [4.108, 2.087, 12.744], [1.659, 4.19, 13.354], [1.858, 1.958, 14.286], [3.812, 4.143, 14.392], [6.653, 3.072, 14.398], [7.761, 0.109, 14.438], [5.746, 6.045, 14.483], [2.779, 7.015, 14.471], [4.766, 1.159, 15.341], [0.714, 5.102, 15.367], [2.683, 3.087, 16.775], [5.666, 4.031, 16.783], [1.741, 0.128, 16.829], [7.699, 2.073, 16.797], [6.594, 7.118, 16.877], [3.695, 5.94, 16.851], [0.795, 5.101, 18.01], [4.68, 1.191, 18.023], [6.741, 3.076, 19.277], [2.855, 6.98, 19.323], [1.834, 2.048, 19.319], [5.765, 5.94, 19.306], [3.823, 4.033, 19.283], [7.762, 0.1, 19.333], [0.772, 5.099, 20.538], [4.695, 1.188, 20.579], [2.758, 3.204, 21.827], [6.556, 7.057, 21.799], [7.635, 2.072, 21.741], [3.798, 6.068, 21.85], [1.778, 0.19, 21.731], [5.576, 4.04, 21.79]]}, "structure_relaxed_in_r2scan": {"lattice_angstrom": [[7.861, 0.0, 0.0], [0.0, 7.861, 0.0], [0.094, -0.033, 38.696]], "species": ["Nb", "Nb", "Au", "Nb", "Au", "Nb", "Nb", "Nb", "P", "Nb", "P", "P", "Nb", "P", "Nb", "Ga", "Ga", "Ga", "As", "As", "As", "As", "Ga", "Ga", "Ga", "Ga", "P", "P", "P", "P", "Ga", "Ga", "Ga", "Ga", "As", "As", "As", "As", "Ga", "Ga", "Ga", "Ga", "P", "P", "P", "P", "Ga", "Ga", "Ga", "Ga", "As", "As", "As", "As", "Ga", "Ga", "Ga", "Ga", "P", "P", "P", "P", "Ga", "Ga", "Ga", "Ga", "As", "As", "As", "As", "Ga", "Ga", "Ga", "Ga", "P", "P", "P", "P", "Ga", "Ga", "Ga", "Ga", "As", "As", "Nb", "As", "As", "P", "Nb", "Nb", "Au", "Nb", "Nb", "Au", "Nb", "Nb", "Au", "Nb", "Nb", "Nb", "Au", "Nb", "Nb", "Nb", "Au", "Au", "Nb", "Nb", "Nb", "Nb", "Nb", "Nb", "Au", "Au", "Nb", "Nb", "Nb", "Nb"], "cartesian_positions_angstrom": [[0.708, 5.184, -15.615], [4.605, 1.307, -15.365], [6.727, 3.189, -14.569], [1.704, 2.126, -14.484], [2.714, 7.105, -14.483], [7.638, 0.127, -14.5], [5.722, 6.026, -14.266], [3.707, 4.171, -14.286], [5.681, 0.618, -13.059], [0.507, 5.342, -13.003], [6.054, 4.168, -12.434], [1.364, 7.767, -12.463], [3.372, 1.438, -12.466], [2.118, 3.567, -12.352], [7.88, 2.08, -12.275], [4.092, 6.589, -12.213], [4.201, 3.721, -10.849], [7.851, 4.112, -10.47], [-0.003, 6.36, -9.805], [3.933, 5.894, -9.818], [3.942, 1.544, -9.768], [7.863, 1.804, -9.663], [5.935, 5.916, -8.337], [1.916, 5.943, -8.342], [2.033, 1.982, -8.292], [5.858, 1.924, -8.28], [5.889, -0.022, -6.924], [5.882, 3.931, -6.98], [1.981, 7.874, -6.938], [1.972, 3.964, -6.976], [0.0, 0.0, -5.61], [7.861, 3.931, -5.61], [3.93, 7.862, -5.61], [3.93, 3.931, -5.61], [0.0, 1.965, -4.171], [0.0, 5.896, -4.171], [3.93, 1.965, -4.171], [3.93, 5.896, -4.171], [5.896, 1.965, -2.731], [5.896, 5.896, -2.731], [1.965, 1.965, -2.731], [1.965, 5.896, -2.731], [5.896, 0.0, -1.39], [5.896, 3.931, -1.39], [1.965, 7.862, -1.39], [1.965, 3.931, -1.39], [0.0, 0.0, -0.048], [7.861, 3.931, -0.048], [3.93, 7.862, -0.048], [3.93, 3.931, -0.048], [0.0, 1.965, 1.39], [0.0, 5.896, 1.39], [3.93, 1.965, 1.39], [3.93, 5.896, 1.39], [5.896, 1.965, 2.83], [5.896, 5.896, 2.83], [1.965, 1.965, 2.83], [1.965, 5.896, 2.83], [5.896, 0.0, 4.172], [5.896, 3.931, 4.172], [1.965, 7.862, 4.172], [1.965, 3.931, 4.172], [0.0, 0.0, 5.513], [7.861, 3.931, 5.513], [3.93, 7.862, 5.513], [3.93, 3.931, 5.513], [-0.004, 1.962, 6.962], [0.003, 5.905, 6.989], [3.911, 1.969, 6.945], [3.933, 5.894, 6.934], [2.009, 5.869, 8.411], [1.96, 1.966, 8.412], [5.873, 1.933, 8.378], [5.859, 5.959, 8.407], [5.882, 3.937, 9.674], [1.964, 3.919, 9.773], [5.594, 0.036, 9.751], [2.009, 7.849, 9.794], [7.727, 7.783, 10.592], [3.964, 3.962, 11.041], [-0.057, 3.946, 11.047], [2.557, 0.239, 12.138], [7.883, 1.821, 12.281], [4.204, 5.994, 12.349], [5.784, 0.175, 12.503], [7.642, 5.922, 12.59], [4.146, 2.116, 12.798], [1.668, 4.244, 13.378], [1.835, 1.99, 14.32], [3.825, 4.177, 14.414], [6.67, 3.038, 14.36], [7.815, 0.073, 14.481], [5.817, 6.078, 14.459], [2.893, 7.043, 14.462], [4.874, 1.111, 15.385], [0.756, 5.08, 15.46], [2.835, 2.933, 16.789], [5.702, 4.044, 16.776], [1.708, 0.1, 16.811], [7.714, 2.051, 16.816], [6.619, 7.054, 16.928], [3.698, 5.876, 16.857], [0.934, 4.975, 18.019], [4.741, 1.16, 18.05], [6.697, 3.032, 19.292], [2.93, 7.057, 19.324], [1.846, 2.085, 19.339], [5.816, 5.847, 19.324], [3.831, 4.027, 19.302], [7.844, 0.043, 19.353], [0.74, 5.112, 20.541], [4.766, 1.205, 20.624], [2.774, 3.157, 21.816], [6.518, 7.022, 21.816], [7.671, 2.067, 21.769], [3.682, 5.984, 21.852], [1.666, 0.119, 21.742], [5.62, 4.115, 21.799]]}}], "notes_on_the_results": {"notes": ["in cell 2 the two interfaces together are rich in the semiconductor's anions, as the search could choose among a face's endings and add atoms; a real contact with fewer to draw on could have another barrier", "in 1 of its 2 cells the two crystals have mixed, so the interface isn't abrupt: the barrier there is that of the mixed layer found, and not of the contact's own crystal and face, and the interface energy includes the heat of that reaction, as far as this thin cell and short search let it go", "the search could add or remove atoms at the chemical potentials given, as if from a reservoir, and the interface energy includes what that gained; had the two crystals been their only source, with pure elements left over or the alloy's proportions shifted, the same cells would give 0.82 J/m², or less if those elements reacted in turn", "along (001) this ordered alloy is a stack of pure planes, and the search tried only three of each face's four endings, so which parent compound's layer meets the contact, and a surplus of up to a plane, may come from that limit or from only a slight preference"]}, "run_times": ["structure search with the learned potential PET-MAD, 2 runs (116 to 118 atoms): 523 to 790 s each on 16 vCPUs (AMD EPYC).", "r²SCAN relaxation in our DFT code, 2 runs (116 to 118 atoms): 230 to 372 s each on 16 vCPUs (AMD EPYC, Intel Xeon).", "r²SCAN single point in our DFT code (116 atoms): 373 s on 16 vCPUs (AMD EPYC).", "r²SCAN single point in our DFT code (118 atoms): 138 s on 16 vCPUs (AMD EPYC)."]}